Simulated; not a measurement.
{"formula": "BaMg2Sn4", "space_group": "Immm", "property": "optical response and colour of a metal", "method": {"name": "r²SCAN", "program": "dft", "known_error": "In our tests on 21 metals, its reflectance near 633 nm missed the measured one by 4 percentage points in the median, but by 19 to 28 in copper, TiN and AuAl₂, and in an earlier test by 38 in VN."}, "notes": ["The spectrum is that of independent particles, without local fields or spin–orbit coupling. The free electrons' damping isn't calculated, but taken as 0.1 eV. The transitions between bands are smeared by 0.1 eV, and their lifetimes, which would smooth peaks and dips, are left out.", "A reflectance is a flat surface's at normal incidence, and the colour is that of its mirror reflection in daylight. They and ε are means over polarisations. The film is free-standing and has that mean ε, and the sunlight is AM1.5G. The sphere is far smaller than the wavelength, and a value for a range is a mean over photon energy.", "The lowest plasmon is taken as the first energy at which ε₁ rises through zero with an ε₂ under 2, or under 5 if that zero is sharp. The strongest peak of energy loss can lie far higher. Over 8 eV ε₁ often grazes zero, so the plasmon can be many eV wide, and another zero could have counted. Its energy hasn't been tested against measurement.", "The remaining notes are on the crystal's structure and ground state.", "r²SCAN puts grey tin, the reference for Sn, about 0.1 eV per atom too far below white tin, the metal (against the real difference in Mehl et al., arXiv:2010.07168). So a metal's formation energy can be about 0.1 eV too high for each Sn atom, as our fit to measured intermetallics also finds, with a wide scatter. That changes its energy above the hull only where elemental Sn is a competing phase."], "values": {"unscreened_plasma_energy_of_free_electrons_eV": 3.79, "least_unscreened_plasma_energy_over_polarisations_eV": 3.03, "polarisation_of_plasmon_and_onset": "along b", "lowest_plasmon_eV": 11.77, "interband_onset_eV": null, "reflectance_percent": {"450 nm": 58, "550 nm": 53, "633 nm": 50, "650 nm": 51}, "permittivity_at_633_nm": {"ε1": 10, "ε2": 25}, "interband_ε2": {"0.5 eV": 21, "0.75 eV": 14, "1 eV": 8.9, "1.25 eV": 11, "1.5 eV": 16, "2 eV": 24, "3 eV": 19, "5 eV": 4.6}, "colour_CIELAB": {"L*": 78, "a*": -2, "b*": -5, "C*": 5}, "sunlight_absorbed_by_an_opaque_piece_percent": 48, "daylight_through_a_10_nm_film_percent": 16, "width_of_hyperbolic_range_eV": 0.01, "absorption_of_a_small_sphere_in_water_um2_per_um3": {"400 to 700 nm": 10, "700 to 1350 nm": 5.9}, "mean_interband_ε2_from_800_to_2500_nm": 13}, "structure": {"cell": {"a": 4.416, "b": 4.597, "c": 20.744}, "sites": [["Ba", "2a", 0, 0, 0], ["Mg", "4j", 0.5, 0, 0.1792], ["Sn", "4i", 0, 0, 0.4113], ["Sn", "4j", 0.5, 0, 0.3195]], "relaxed_in": "r²SCAN", "starting_structure": "a calculated one from the Alexandria database"}, "ground_state": {"method": "r²SCAN", "program": "dft", "energy_above_hull_meV_per_atom": 91, "magnetic_order": "none"}, "notes_on_the_results": {"notes": ["The free electrons' plasma energy is 3.79 eV (3.7 along a, 4.5 along b and 3.0 along c). The plasmon is given for light polarised along b, where the crystal conducts best. That polarisation's ε₁ first rises through zero at 1.29 eV, but with an ε₂ of 7.6 that is too damped to count as a plasmon. The lowest zero that is sharp, or has little loss, is the plasmon at 11.77 eV.", "Up to 8 eV, the mean ε₂ of the transitions between bands has a local peak of 28 at 2.3 eV. For light polarised along b, the ε₂ of the transitions between bands is already over 1 at 0.3 eV, the lowest energy that is looked at, so no onset is given. A clear window, in which it stays under 1 just above the plasmon, is looked for only where the plasmon lies under 5 eV.", "At 633 nm, by axis, ε is 15 + 31i along a, 5.6 + 11i along b and 11 + 32i along c. Depending on the polarisation, it reflects 56% along a, 37% along b and 58% along c, a contrast of 20 points by the unrounded values.", "Between 0.5 and 5 eV, a small sphere of it in water absorbs with its most prominent peak at 1.17 eV, where its cross-section for each volume is 7.1 μm² per μm³ and ε is −2.8 + 7.9i for the polarisation that absorbs most. By 5 eV that cross-section has risen further, to 85. The sphere's plasmon needs ε₁ near −3.5 and a small ε₂.", "From 2.34 eV to 3.02 eV, ε₁ is negative for one polarisation and positive for another, and that is the widest of several such stretches. But to count as hyperbolic it has to be larger in size than ε₂ in both, and no such range is 0.05 eV wide. Within that stretch it comes nearest at 2.61 eV, where ε is −11 + 28i along a, 6.7 + 17i along b and −2.1 + 26i along c."]}, "run_times": {"this_property": ["r²SCAN single point with independent-particle optics (7 atoms, 320 k-points, 160-point k-mesh for the optics, 107 bands, k·p interpolation between the k-points): 85 s on 4 vCPUs (AMD EPYC)."]}}